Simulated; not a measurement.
{"fragment": "HCN", "formula": "CHN", "face": "Ir(211)", "about": "Part of a network of reactions for the thermal atomic layer deposition of Ir on itself. The slab was cut from the crystal at rev-vdW-DF2's lattice (a = 3.859 Å), and is 8.5 Å thick, with its lowest 50% of atoms held. It has (111) terraces three atoms wide, between (100) steps. In rev-vdW-DF2's tests of this slab with Cl, CO and an adatom, a finer k-mesh than the energies' moved an energy of adsorption by up to 0.008 eV (0.4%), a wider cell (where the site was the same) by 0.009 eV (0.5%), and more held layers by 0.02 eV (1.2%), where the percentages are of those energies' mean size.", "method": "Plane-wave PAW DFT. rev-vdW-DF2 made the structures and vibrations, from starts that learned potentials proposed, and r²SCAN+rVV10, optB88-vdW and RPBE are single points on those structures. optB88-vdW is close kin to rev-vdW-DF2, so their agreement shows little, and RPBE has no dispersion, so it binds large fragments too weakly. A star marks what is adsorbed. Each fragment is alone in its cell on a clean face, where a film that grows is crowded and rough. Energies are electronic, with no zero-point energy unless they say so. The slab is Ir72, with its lowest 36 atoms held, in a cell of 1.09 nm² by 25 Å, with a dipole correction. Its k-mesh is 2×2 shifted for structures and 3×3 shifted for energies, which are extrapolated from a Gaussian smearing of 0.2 eV. Each energy had a search for lower electronic states. rev-vdW-DF2's also tested for a magnet, and the other methods have spin only where it found one. Free molecules and solids were relaxed in rev-vdW-DF2 too, in cells and meshes of their own, and each method has one cutoff for them and the slab. Atoms count as bonded within 1.22 times the sum of their covalent radii plus 0.1 Å, and hollows of different stacking aren't told apart. Wavenumbers are with the slab held still, so by the reduced mass the stretch of a bond to one of its atoms is too low, by up to about half where that atom is much the lighter.", "search": "The learned potential PET-MAD relaxed 40 starts, which were made by docking it at random sites. It then tried 16 changes to the lowest. Another learned potential relaxed 96 more starts. DFT relaxed 5 of the proposed structures.", "known_errors": ["Against 9 binding energies of H, O and small molecules on Ru, Rh and Ir, derived from measurements, the mean absolute error was 0.33 eV (29% of the mean size) in rev-vdW-DF2, 0.49 (43%) in r²SCAN+rVV10, 0.33 (29%) in optB88-vdW and 0.29 (25%) in RPBE. In rev-vdW-DF2, all of them were too strong. RPBE's error is mostly that of NH₃ and two alkanes, which it binds too weakly or not at all. In rev-vdW-DF2, 7 differences between them of over 0.2 eV (0.61 on average) were 25% off, and 100% had the right sign. So rev-vdW-DF2 missed our pass mark (0.2 eV and 25%, with differences under 50% off and 85% right in sign). Trends between faces are barely tested. No measured case had a halogen, a precursor or a large ligand, or was on Mo or a compound.", "A random 75 early fragments were searched again, about three times as hard and from another seed. In rev-vdW-DF2 that found a state over 0.1 eV lower (3% of a mean formation energy) in 6 of them, by at most 0.8 eV. The larger ones among them had had about 50 to 65 starts on PET-MAD, where later ones have 112."], "first_starts_that_became_something_else_on_PET-MAD": {"CN* + H*": 1}, "adsorption_energy_eV": {"reaction": "HCN(g) → HCN*", "rev-vdW-DF2": -2.01, "r²SCAN+rVV10": -2.27, "optB88-vdW": -1.92, "RPBE": -1.42, "range": "0.85 eV, 45% of their mean size (0.35 eV without RPBE)", "signs": "agree"}, "formation_energy_eV": {"reaction": "CH4(g) + NH3(g) → HCN* + 3 H2(g)", "rev-vdW-DF2": 1.2, "r²SCAN+rVV10": 1.32, "optB88-vdW": 1.18, "RPBE": 1.78, "range": "0.60 eV, 44% of their mean size (0.14 eV without RPBE)", "signs": "agree"}, "desorption": {"about": "Whole, by detailed balance with an ideal gas, assuming that every collision sticks with no barrier, on 15 sites a nm². It may react sooner. The adsorbate's atoms vibrate harmonically on a rigid slab, with imaginary modes and those under 50 cm⁻¹ raised to that, which understates the entropy of what is loosely bound.", "°C": [200, 300, 400], "rev-vdW-DF2_zero_point_change_on_adsorbing_eV": 0.05, "free_energy_of_adsorption_at_10_Pa_eV": {"rev-vdW-DF2": [-0.82, -0.58, -0.33], "r²SCAN+rVV10": [-1.08, -0.84, -0.6], "optB88-vdW": [-0.73, -0.48, -0.24], "RPBE": [-0.23, 0.02, 0.26]}, "log10_rate_constant_per_s": {"rev-vdW-DF2": [-4.5, -0.9, 1.6], "r²SCAN+rVV10": [-7.3, -3.2, -0.4], "optB88-vdW": [-3.6, -0.1, 2.3], "RPBE": [1.8, 4.3, 6.0], "range": [9.1, 7.5, 6.4], "range_without_RPBE": [3.7, 3.1, 2.7]}}, "in_rev-vdW-DF2": {"bonded": "C to 1 Ir; N to 2 Ir", "bonds_to_the_slab_Å": {"C1–Ir(s)": [2.0], "N3–Ir(s)": [1.92, 2.35]}, "own_bonds_Å": {"C1–H2": 1.09, "C1–N3": 1.26}, "bader_charge_e": -0.39, "bader_charges_e": {"C1": 0.54, "H2": 0.14, "N3": -1.06}, "work_function_eV": {"clean": 5.53, "with_it": 5.13}, "d_band_centre_of_the_bonded_atoms_when_clean_eV": -1.9, "largest_move_of_a_slab_atom_Å": 0.19, "wavenumbers_cm-1": "80 214 262 426 500 658 983 1515 3081", "poses_and_their_eV_above_it_on_the_structures_mesh": [["C to 1 Ir; N to 2 Ir", 0.0], ["C to 2 Ir; N to 3 Ir", 0.0], ["C to 2 Ir; N to 2 Ir", 0.02], ["C to 2 Ir; N to 2 Ir", 0.19]], "structure_Å": "C1 0.00 0.00 1.93; H2 -0.16 0.49 2.89; N3 0.84 -0.87 1.58; Ir(s) -0.74 -0.02 0.07; Ir(s) 1.58 -1.85 0.11"}, "run_times": ["a search for a fragment's poses with the learned potential PET-MAD (75 atoms): 197 s on 16 vCPUs (AMD EPYC).", "relaxations with a learned potential, and not DFT (75 atoms): 13 s on one shared H100.", "rev-vdW-DF2 relaxation of a slab, 6 runs (72 to 75 atoms): 37 to 269 s each on 16 vCPUs (AMD EPYC, Intel Xeon).", "rev-vdW-DF2 single point on a slab, with a search for lower electronic states, 4 runs (72 to 75 atoms): 23 to 1,397 s each on 16 vCPUs (AMD EPYC, Intel Xeon).", "r²SCAN+rVV10 single point on a slab, with a search for lower electronic states, 2 runs (72 to 75 atoms): 120 to 231 s each on 16 vCPUs (AMD EPYC, Intel Xeon).", "optB88-vdW single point on a slab, with a search for lower electronic states, 2 runs (72 to 75 atoms): 48 to 167 s each on 16 vCPUs (AMD EPYC, Intel Xeon).", "RPBE single point on a slab, with a search for lower electronic states, 2 runs (72 to 75 atoms): 37 to 52 s each on 16 vCPUs (AMD EPYC).", "rev-vdW-DF2 force constants of an adsorbate by finite differences in the DFT code (75 atoms): 297 s on 16 vCPUs (AMD EPYC)."]}